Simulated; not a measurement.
{"formula": "CuMg2GaSe4", "space_group": "I-42m", "property": "Raman spectrum", "method": {"name": "harmonic modes at Γ, from force constants, Born charges and Raman tensors by perturbation theory in r²SCAN, with Placzek's formula for a powder's areas at 532 nm and 300 K, off resonance", "program": "The DFT code, with our own scripts for the modes, their symmetries and their areas", "known_error": "In our tests on 40 insulators, half of 110 measured Raman lines were met within 1.4%, and nine in ten within 7%; the line of largest area was the one that is measured strongest in 8 of 10 crystals (whose spectra we took from memory), and no efficiency was set against a measured one."}, "notes": ["Strongest means of largest area. Widths aren't calculated, and a narrow line may stand taller.", "Only a few kinds of bond are examined in naming a mode's motion, so it may also stretch others.", "Copper's filled 3d levels lie too high in r²SCAN, which often makes the gap far too narrow, so the electrons' response may be several times too large.", "Stability away from Γ wasn't calculated.", "The remaining notes are on the crystal's structure and ground state.", "r²SCAN puts Cu's and Ag's filled d levels too high, so such a compound's gap is typically 0.6 to 1.1 eV too narrow, and can close."], "caution": "Some of these results are doubtful; see the notes after them.", "structure": {"cell": {"a": 5.779, "c": 11.509}, "sites": [["Cu", "2a", 0, 0, 0], ["Mg", "4d", 0, 0.5, 0.25], ["Ga", "2b", 0, 0, 0.5], ["Se", "8i", 0.2481, 0.2481, 0.3837]], "relaxed_in": "r²SCAN", "starting_structure": "a calculated one, made by putting other elements into a structure from the Materials Project or the Crystallography Open Database and relaxing it with the learned potential PET-OMat"}, "values": {"lines_allowed_by_symmetry": 14, "strongest_line_cm-1": 167, "strongest_line_percent_of_area": 45, "strongest_line_efficiency_1e-9_per_cm_per_sr": 2900, "total_efficiency_1e-9_per_cm_per_sr": 6500, "lines": [{"frequency_cm-1": 68, "symmetry": "E", "area_percent_of_strongest": 1, "kinetic_energy_and_motion": "Se 51%, Cu 34%"}, {"frequency_cm-1": 76, "symmetry": "B2", "area_percent_of_strongest": "<1", "kinetic_energy_and_motion": "Cu 54%, Se 24%, Ga 22%"}, {"frequency_cm-1": 103, "symmetry": "B1", "area_percent_of_strongest": 1, "kinetic_energy_and_motion": "Se 70%, Mg 30%"}, {"frequency_cm-1": 105, "symmetry": "E", "area_percent_of_strongest": 8, "kinetic_energy_and_motion": "Se 56%, Ga 26%"}, {"frequency_cm-1": 157, "symmetry": "E", "area_percent_of_strongest": 17, "kinetic_energy_and_motion": "Se 49%, Cu 46%; stretches Cu–Se"}, {"frequency_cm-1": 160, "symmetry": "B2", "area_percent_of_strongest": 53, "kinetic_energy_and_motion": "Se 57%, Cu 33%; stretches Cu–Se"}, {"frequency_cm-1": 167, "symmetry": "A1", "area_percent_of_strongest": 100, "kinetic_energy_and_motion": "Se 100%"}, {"frequency_cm-1": 193, "symmetry": "A1", "area_percent_of_strongest": 39, "kinetic_energy_and_motion": "Se 100%"}, {"frequency_cm-1": 232, "symmetry": "B2", "area_percent_of_strongest": 3, "kinetic_energy_and_motion": "Ga 53%, Se 47%; stretches Ga–Se"}, {"frequency_cm-1": 232, "symmetry": "E", "area_percent_of_strongest": 2, "kinetic_energy_and_motion": "Ga 57%, Se 43%; stretches Ga–Se"}, {"frequency_cm-1": 282, "symmetry": "E", "area_percent_of_strongest": "<1", "kinetic_energy_and_motion": "Mg 74%, Se 25%"}, {"frequency_cm-1": 288, "symmetry": "E", "area_percent_of_strongest": "<1", "kinetic_energy_and_motion": "Mg 87%"}, {"frequency_cm-1": 289, "symmetry": "B1", "area_percent_of_strongest": "<1", "kinetic_energy_and_motion": "Mg 70%, Se 30%"}, {"frequency_cm-1": 304, "symmetry": "B2", "area_percent_of_strongest": "<1", "kinetic_energy_and_motion": "Mg 89%"}], "optical_modes_by_where_symmetry_allows_them": {"Raman": "2A1 + 2B1", "Raman and infrared": "4B2 + 6E", "neither Raman nor infrared": "A2"}, "mean_electronic_permittivity": 6.14}, "ground_state": {"method": "r²SCAN", "program": "dft", "energy_above_hull_meV_per_atom": 30, "magnetic_order": "none"}, "notes_on_the_results": {"notes": ["In the vibration at 167 cm⁻¹, with the largest move of an atom taken as 0.1 Å, the first-order changes of length include +0.04 Å for Ga–Se (2.43 Å long), −0.10 Å for Cu–Se (2.46 Å long) and +0.03 Å for Mg–Se (2.56 Å long).", "With a least direct gap of only 1.43 eV in r²SCAN, the Raman strengths are rough, and in our test a gap of 1.2 eV gave ZnO the wrong strongest line. They grow fast as a gap narrows, so any error in the gap shows in them, and a laser of 2.33 eV that is near the real gap, or above it, gives other strengths, by resonance.", "Polar modes are given at their transverse frequencies, with only the Raman area that is scattered within about 15 cm⁻¹ of those. Their longitudinal and oblique waves scatter at other frequencies, up to 342 cm⁻¹, and are left out of the lines, the total and the shares."]}, "run_times": {"this_property": ["r²SCAN DFPT Γ-point phonons, permittivity and Born charges with their ground state (8 atoms, 147 k-points, further k-points of its own for the field's response): 2.2 min on 4 vCPUs (Intel Xeon 6975P-C).", "r²SCAN DFPT Raman tensors and χ⁽²⁾ with their ground state (8 atoms, 4×4×4 k-mesh, 9×9×9 k-mesh for the density and further k-points of its own for the field's response): 4.0 min on 16 vCPUs (AMD EPYC).", "Together these used 73 vCPU-minutes."]}}